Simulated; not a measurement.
{"formula": "SrCaLa2", "space_group": "P4mm", "property": "a calculation that gave no result", "of": {"calculation": "magnetocrystalline anisotropy", "settings": {"functional": "r2SCAN", "self-consistent": false}}, "method": {"name": "magnetocrystalline anisotropy, for the crystal as relaxed in r²SCAN", "program": "dft"}, "notes": ["The remaining notes are on the crystal's structure and ground state.", "r²SCAN can give a metal moments that are too large, or that the real one lacks, and can choose the wrong order."], "caution": "The crystal's structure or ground state is in some doubt; see the notes after the results.", "structure": {"cell": {"a": 3.887, "c": 11.481}, "sites": [["Sr", "1a", 0, 0, 0], ["Ca", "1b", 0.5, 0.5, 0.2742], ["La", "1a", 0, 0, 0.5153], ["La", "1b", 0.5, 0.5, 0.7271]], "relaxed_in": "r²SCAN", "starting_structure": "a calculated one from the Alexandria database"}, "ground_state": {"method": "r²SCAN", "program": "dft", "energy_above_hull_meV_per_atom": 50, "magnetic_order": "antiferromagnetic"}, "notes_on_the_results": {"notes": ["The anisotropy is not settled, since the spins' response to spin–orbit coupling could not be solved.", "The remaining notes are on the crystal's structure and ground state.", "Relaxing the crystal in its magnetic order failed or led to another order, so its structure is not its own minimum."]}, "run_times": {"this_calculation": ["r²SCAN single point with force-theorem magnetic anisotropy, stopped by an error, 2 runs (8 atoms, 180 k-points, spin-polarised): 2.3 to 5.7 min each on 16 vCPUs."]}}